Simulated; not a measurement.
{"formula": "TiNiSn", "space_group": "F-43m", "property": "sound speeds, the Debye temperature, and rough estimates of the thermal conductivity", "method": {"name": "Christoffel's equation for sound, starting from the crystal as relaxed in LAK", "program": "VASP 6.6.1", "run_in": "LAK", "by_quantity": ["Debye temperature, longitudinal speed of sound, transverse speed of sound: LAK, from the elastic constants"], "in_general": "The elastic constants, from strained cells in the ground state's own method, give the speeds and the Debye temperature. Cahill's model gives the conductivity of a glass, and Slack's formula a rough one for the crystal, with no scattering calculated and the anharmonicity guessed from Poisson's ratio. In our test on 51 measured crystals, with r²SCAN's elastic constants, Slack's was typically off by a factor of 2.6, either way. The ground state's own program gives the stresses. Our own scripts fit the elastic constants to them, and apply the published formulas."}, "values": {"longitudinal_sound_speed_of_a_polycrystal_in_km/s": 5.75, "shear_sound_speed_of_a_polycrystal_in_km/s": 3.33, "Debye_mean_of_the_sound_speeds_in_km/s": 3.7, "highest_sound_speed_in_any_direction_in_km/s": 5.77, "lowest_sound_speed_in_any_direction_in_km/s": 3.31, "acoustic_impedance_of_a_polycrystal_in_MRayl": 39.9, "Debye_temperature_from_the_elastic_constants_in_K": 420, "least_lattice_thermal_conductivity_at_300_K_by_Cahill's_model_in_W/(m_K)": 0.89, "lattice_thermal_conductivity_at_300_K_by_Slack's_formula_in_W/(m_K)": 33.7}, "structure": {"cell": {"a": 5.996}, "sites": [["Ti", "4a", 0, 0, 0], ["Ni", "4c", 0.25, 0.25, 0.25], ["Sn", "4b", 0.5, 0.5, 0.5]], "relaxed_in": "LAK", "starting_structure": "a calculated one from the Materials Project"}, "notes_on_the_results": {"notes": ["Sound, from the elastic constants by VASP's LAK: in a polycrystal 5.75 km/s lengthwise and 3.33 in shear, from a bulk modulus of 127 GPa, a shear modulus of 77.0 GPa and a density of 6.94 g/cm³. Its acoustic impedance is 39.9 MRayl.", "The three waves' speeds in km/s are 5.77, 3.31 and 3.31 along a. Over all directions they range from 3.31 to 5.77.", "Debye temperature: 420 K, from a mean speed of 3.70 km/s, which is over the single crystal's directions and weights the slowest waves most.", "Cahill's model gives 0.89 W/(m K) at 300 K for the conductivity that its lattice would have as a glass, which is roughly the least that it could have.", "Slack's formula gives 34 W/(m K) at 300 K, for 3 atoms in the primitive cell and a Grüneisen parameter of 1.49, which is only guessed from Poisson's ratio, 0.25. No scattering of phonons was calculated."]}, "run_times": {"this_calculation": ["The learned potential PET-OMat, finite-difference Hessian to precondition DFT's relaxation, 2 runs (3 atoms): 8 to 9 s each on 4 vCPUs (AMD EPYC).", "VASP, LAK relaxation in a fixed cell for the elastic constants, 2 runs (3 atoms, 1,024 k-points, 4 steps): 5.4 to 6.3 min each on 16 vCPUs (AMD EPYC).", "Together these used 3.1 vCPU-hours."]}}